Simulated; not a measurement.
{"formula": "Fe6GaGe", "space_group": "P-6m2", "property": "orbital make-up of the electronic states", "method": {"name": "r²SCAN, with Löwdin's projections of the states", "program": "our DFT code", "known_error": "In our tests on 61 crystals, our DFT code and VASP agreed within 0.05 eV on a centre and 1 point on a share nine times in ten, but another choice of orbitals often changes a share by 10 to 60% of itself, and typically moves a centre by 0.1 eV, or by 0.3 for an early metal's d and 0.7 for a metal's p."}, "notes": ["Our DFT code projects the states on free atoms' orbitals, made orthogonal by Löwdin's method, and our own script averages over energy, so counts and shares are approximate.", "A shell's centre is the mean energy of the middle 80% of its filled states, over all its element's atoms, and its marks are the means around their 10% and 90% points. Its count includes its share of the bonds, so a formally empty shell has one too.", "Energies are from the Fermi level, and states are counted down to −12 eV, or −17 for Ga 4s, Ga 4p, Ge 4s and Ge 4p. A shell may have gaps between its marks, so its centre is a mean and needn't be a level. Weight in a distant band can pull a mark far out, and the centre too.", "Densities of states are of both spins, and are converged to about 5%, except beside narrow peaks and in dips. Those at the Fermi level are averaged over about 0.1 eV, so beside a steep edge they take in its tail.", "The rest of the states lies in shells that aren't named, such as most elements' outer s, or in no orbital, as between the atoms. Most metals' empty p shells aren't projected on, so their neighbours' counts and shares take in part of that weight.", "The remaining notes are on the crystal's structure and ground state.", "r²SCAN puts the magnetic metals Cr, Fe and Co too low in energy beside many of their compounds, so one that has been made can seem unstable, most of all where that element is among its competing phases.", "r²SCAN can give a metal moments that are too large, or that the real one lacks, and can choose the wrong order."], "structure": {"cell": {"a": 5.164, "c": 4.22}, "sites": [["Fe", "3j", 0.5062, 0.4938, 0], ["Fe", "3k", 0.8269, 0.1731, 0.5], ["Ga", "1a", 0, 0, 0], ["Ge", "1d", "1/3", "2/3", 0.5]], "relaxed_in": "r²SCAN", "starting_structure": "a calculated one from the Alexandria database"}, "values": {"filled_shells": {"Fe 3d": {"electrons_per_atom": 6.8, "centre_eV": -2.64, "lower_mark_eV": -4.7, "upper_mark_eV": -0.8}, "Ga 4s": {"electrons_per_atom": 1.3, "centre_eV": -7.65, "lower_mark_eV": -9.2, "upper_mark_eV": -3.1}, "Ga 4p": {"electrons_per_atom": 2.8, "centre_eV": -3.84, "lower_mark_eV": -7.1, "upper_mark_eV": -1.0}, "Ge 4s": {"electrons_per_atom": 1.5, "centre_eV": -9.82, "lower_mark_eV": -11.4, "upper_mark_eV": -4.1}, "Ge 4p": {"electrons_per_atom": 3.3, "centre_eV": -4.4, "lower_mark_eV": -6.9, "upper_mark_eV": -1.3}}, "states_at_the_fermi_level_per_eV_per_atom": 0.5, "mean_states_per_eV_per_atom_in_ranges_from_the_fermi_level": {"−1.5 to 0 eV": 0.88, "−0.3 to 0 eV": 0.62, "0 to 0.3 eV": 0.53, "0 to 1.5 eV": 0.62}, "shares_at_the_fermi_level_percent": {"Fe 3d": 76, "Ge 4p": 8, "Ga 4p": 7, "Ga 4s": 1, "Ge 4s": 1, "the rest": 7}, "states_at_the_fermi_level_per_eV_per_atom_of_its_element": {"Fe 3d": 0.51, "Ga 4s": 0.049, "Ga 4p": 0.27, "Ge 4s": 0.042, "Ge 4p": 0.33}}, "ground_state": {"method": "r²SCAN", "program": "our DFT code", "energy_above_hull_meV_per_atom": 37, "magnetic_order": "ferromagnetic"}, "notes_on_the_results": {"notes": ["Within 1.5 eV of the Fermi level the density of states, per eV and atom and averaged over about 0.1 eV, is highest (1.33) at −1.25 eV. Within 1.5 eV of the Fermi level it is lowest (0.44) at +0.65 eV.", "The remaining notes are on the crystal's structure and ground state.", "The crystal lies 37 meV per atom above another structure of this formula, one built by analogy with a form of Ni₆AlGe, in space group P4/mmm."]}, "run_times": {"this_property": ["Our DFT code, r²SCAN single point with density of states (8 atoms, 576 k-points, 3,600-point k-mesh for the density of states, spin-polarised): 46 s on 16 vCPUs (AMD EPYC)."]}}